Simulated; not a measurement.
{"formula": "HfN", "space_group": "Fm-3m", "property": "the elastic constants, and the bulk, shear and Young's moduli", "method": {"name": "small strains, starting from the crystal as relaxed in PBE", "program": "our DFT code", "run_in": "PBE", "as_run": ["Our DFT code strained the relaxed crystal, in PBE."], "in_general": "The cell is strained slightly along each independent direction, its atoms are relaxed, and the elastic constants are read from the stresses, in the ground state's own method and magnetic order. The moduli are Hill's means for a dense polycrystal at 0 K. They say how a perfect crystal gives at first, and nothing of when it yields or breaks. Our DFT code, VASP or ABINIT gives the forces and stresses, and our own scripts fit the constants to them. Outside our DFT code they also relax the atoms, and they correct VASP's stress for its cutoff."}, "notes": ["Our DFT code strained the relaxed crystal, in PBE."], "values": {"bulk_modulus_in_GPa": 265, "shear_modulus_in_GPa": 152, "Young's_modulus_in_GPa": 383}, "structure": {"cell": {"a": 4.547}, "sites": [["Hf", "4a", 0, 0, 0], ["N", "4b", 0.5, 0.5, 0.5]], "relaxed_in": "PBE", "starting_structure": "a measured one from the Crystallography Open Database"}, "notes_on_the_results": {"notes": ["Elastic constants in GPa (atoms relaxed under strains of about 2%): C₁₁ = 572, C₁₂ = 111, C₄₄ = 114.", "A polycrystal, by Hill's mean: bulk modulus 265 GPa, shear modulus 152 GPa, Young's modulus 383 GPa, Poisson's ratio 0.26."]}, "run_times": {"this_calculation": ["Our DFT code, PBE relaxation in a fixed cell for the elastic constants, 2 runs (2 atoms, 25×25×25 k-mesh, 1 step): 6 to 11 s each on 16 vCPUs (Intel Xeon)."]}}